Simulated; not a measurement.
{"formula": "BaAg2GeSe2S2", "space_group": "C2", "property": "phonon spectrum", "method": {"name": "harmonic phonons by finite displacements in r²SCAN+rVV10", "program": "The DFT code for the forces and phonopy 4.13 for the dynamical matrices, with our own scripts for the force constants, their interpolation and the sums", "known_error": "In our tests of r²SCAN on insulators without moments, the highest optical frequency at Γ, without any longitudinal shift, was typically 1.3% from the measured one (91 crystals) and the entropy at 298 K 1.2% (62), with nine in ten within about 6 and 4%, but one soft polar mode was 30% too low. Those tests had phonopy's usual interpolation, and not this one, which hasn't been tested against measurement. It's least sure for the softest sound waves, which it can make too stiff or too soft, and so for the displacements, above all in layers, chains or molecules."}, "notes": ["The force constants are from frozen waves at 6 distinct wavevectors, on a superlattice that is at least 12 Å across.", "The LO–TO splitting is from Born charges and ε∞ found by perturbation theory with r²SCAN.", "The optical frequencies at Γ are without the shift of the longitudinal modes.", "The sums over the modes are given whether or not the crystal survives to each temperature, and leave out anharmonicity and thermal expansion.", "An instability between the calculated wavevectors could be missed, as could a weak one to a uniform strain.", "The Debye temperature is that of a Debye spectrum with the same mean frequency, and can lie far from the usual one, which rests on the sound waves.", "Wavevectors q are in the reciprocal axes of the conventional cell.", "The remaining notes are on the crystal's structure and ground state.", "r²SCAN+rVV10 puts Cu's and Ag's filled d levels too high, so such a compound's gap is typically 0.6 to 1.1 eV too narrow, and can close."], "values": {"has_imaginary_modes": false, "highest_frequency_cm-1": 399, "optical_frequencies_at_gamma_cm-1": [41, 45, 47, 52, 57, 72, 91, 110, 119, 134, 134, 156, 160, 167, 183, 245, 250, 250, 278, 370, 381], "highest_longitudinal_frequency_at_gamma_cm-1": 399, "frequencies_at_zone_boundary_cm-1": {"q = (1/2, 1/2, 1/2)": [32, 38, 39, 45, 47, 50, 68, 73, 84, 89, 106, 112, 122, 128, 156, 164, 176, 182, 241, 251, 257, 285, 371, 386], "q = (1, 0, 0)": [32, 38, 40, 53, 57, 71, 71, 72, 77, 107, 107, 111, 118, 129, 140, 168, 177, 178, 240, 249, 265, 289, 371, 389], "q = (0, 0, 1/2)": [32, 44, 45, 48, 50, 57, 58, 61, 87, 93, 96, 122, 124, 136, 151, 157, 177, 188, 240, 251, 259, 292, 370, 381], "q = (1, 0, 1/2)": [34, 40, 45, 45, 57, 58, 64, 68, 81, 97, 107, 110, 117, 138, 149, 163, 167, 183, 239, 245, 268, 279, 373, 392], "q = (1/2, 1/2, 0)": [36, 42, 44, 48, 50, 54, 72, 74, 78, 92, 95, 112, 121, 128, 154, 164, 177, 186, 239, 254, 258, 284, 372, 387]}, "dispersion_cm-1": {"(ζ, 0, 0)": {"ζ = 0": [0, 0, 0, 41, 46, 47, 53, 57, 72, 92, 119, 119, 134, 135, 156, 160, 167, 200, 245, 250, 251, 286, 370, 390], "ζ = 1/4*": [17, 20, 29, 43, 47, 50, 54, 57, 76, 92, 110, 121, 130, 138, 151, 161, 169, 198, 244, 248, 255, 286, 370, 389], "ζ = 1/2*": [29, 34, 36, 49, 50, 52, 59, 75, 80, 89, 104, 121, 124, 138, 143, 163, 173, 192, 242, 248, 260, 287, 371, 389], "ζ = 3/4*": [33, 36, 39, 52, 54, 62, 69, 78, 79, 97, 108, 116, 119, 131, 141, 165, 176, 184, 241, 249, 264, 288, 371, 389], "ζ = 1": [32, 38, 40, 53, 57, 71, 71, 72, 77, 107, 107, 111, 118, 129, 140, 168, 177, 178, 240, 249, 265, 289, 371, 389]}, "(0, ζ, 0)": {"ζ = 0": [0, 0, 0, 42, 45, 47, 52, 60, 72, 91, 110, 126, 134, 135, 160, 160, 167, 183, 248, 250, 259, 278, 381, 384], "ζ = 1/4*": [20, 25, 45, 45, 47, 50, 59, 65, 70, 85, 110, 118, 124, 132, 156, 163, 174, 183, 247, 249, 260, 279, 381, 382], "ζ = 1/2*": [33, 37, 45, 47, 50, 61, 66, 73, 79, 85, 111, 111, 116, 127, 156, 163, 178, 183, 240, 249, 263, 283, 376, 384], "ζ = 3/4*": [34, 39, 43, 49, 52, 64, 70, 73, 75, 98, 107, 116, 121, 135, 145, 162, 178, 180, 239, 248, 265, 287, 372, 387], "ζ = 1": [32, 38, 40, 53, 57, 71, 71, 72, 77, 107, 107, 111, 118, 129, 140, 168, 177, 178, 240, 249, 265, 289, 371, 389]}, "(0, 0, ζ)": {"ζ = 0": [0, 0, 0, 41, 45, 47, 53, 57, 82, 95, 111, 119, 134, 136, 156, 160, 167, 197, 245, 250, 254, 292, 370, 381], "ζ = 1/8*": [13, 16, 25, 42, 46, 48, 54, 56, 80, 96, 107, 122, 133, 137, 154, 159, 169, 196, 245, 249, 255, 292, 370, 381], "ζ = 1/4*": [24, 29, 39, 44, 48, 50, 55, 61, 77, 97, 100, 124, 130, 137, 152, 158, 172, 193, 243, 250, 256, 292, 370, 381], "ζ = 3/8*": [31, 38, 43, 48, 49, 52, 57, 66, 80, 95, 97, 123, 126, 136, 151, 158, 175, 189, 241, 251, 258, 292, 370, 381], "ζ = 1/2": [32, 44, 45, 48, 50, 57, 58, 61, 87, 93, 96, 122, 124, 136, 151, 157, 177, 188, 240, 251, 259, 292, 370, 381]}}, "density_of_states": {"bin_width_cm-1": 20, "percent_of_modes": [0, 8, 17, 11, 6, 7, 9, 5, 7, 4, 0, 2, 9, 2, 4, 0, 0, 0, 4, 4]}, "mean_frequency_cm-1": 146, "mean_frequency_by_element_cm-1": {"Ag": 72, "Ba": 81, "Ge": 207, "Se": 140, "S": 230}, "debye_temperature_of_the_mean_frequency_K": 281, "widest_gap_cm-1": 77, "branch_groups": [{"branches": 18, "range_cm-1": [0, 202], "kinetic_energy_percent": {"Ag": 32, "Se": 28, "Ba": 17, "S": 16}}, {"branches": 3, "range_cm-1": [236, 268], "kinetic_energy_percent": {"S": 57, "Se": 21, "Ge": 12}}, {"branches": 1, "range_cm-1": [278, 292], "kinetic_energy_percent": {"Ge": 58, "Se": 37}}, {"branches": 2, "range_cm-1": [369, 399], "kinetic_energy_percent": {"S": 73, "Ge": 27}}], "zero_point_energy_meV_per_atom": 27.2, "vibrational_free_energy_meV_per_atom": {"50 K": 26, "100 K": 19, "200 K": -7, "298 K": -44, "600 K": -201, "1000 K": -468}, "vibrational_entropy_J_per_K_mol_atoms": {"50 K": 7.9, "100 K": 17.7, "200 K": 31.6, "298 K": 40.7, "600 K": 57.6, "1000 K": 70.2}, "isochoric_heat_capacity_J_per_K_mol_atoms": {"50 K": 10.9, "100 K": 17.4, "200 K": 22.1, "298 K": 23.5, "600 K": 24.6, "1000 K": 24.8}, "isochoric_specific_heat_at_298_K_J_per_g_K": 0.291, "mean_on_site_force_constant_N_per_m": {"Ag": 51, "Ba": 61, "Ge": 238, "Se": 114, "S": 119}, "rms_displacement_along_one_axis_at_298_K_Å": {"Ag": 0.171, "Ba": 0.116, "Ge": 0.101, "Se": 0.115, "S": 0.116}, "rms_displacement_along_one_axis_at_0_K_Å": {"Ag": 0.055, "Ba": 0.042, "Ge": 0.042, "Se": 0.046, "S": 0.056}, "rms_displacement_by_axis_at_298_K_Å": {"Ag": {"a": 0.188, "b": 0.137, "c": 0.168}, "Ba": {"a": 0.107, "b": 0.126, "c": 0.116}, "Ge": {"a": 0.102, "b": 0.095, "c": 0.102}, "Se": {"a": 0.125, "b": 0.11, "c": 0.113}, "S": {"a": 0.108, "b": 0.107, "c": 0.113}}}, "structure": {"cell": {"a": 10.664, "b": 6.895, "c": 7.103, "beta": 130.57}, "sites": [["Ag", "4c", 0.1914, 0, 0.6772], ["Ba", "2a", 0, 0.9782, 0], ["Ge", "2b", 0, 0.5046, 0.5], ["Se", "4c", 0.1553, 0.3035, 0.8532], ["S", "4c", 0.1634, 0.6864, 0.4805]], "relaxed_in": "r²SCAN+rVV10", "starting_structure": "a calculated one from the Open Quantum Materials Database"}, "ground_state": {"method": "r²SCAN+rVV10", "program": "dft", "energy_above_hull_meV_per_atom": 4, "magnetic_order": "none"}, "notes_on_the_results": {"notes": ["For the interpolation, each force constant, apart from the dipoles' part, which is summed by Ewald's method, is shared among its pair's periodic images, with weights that fall as the seventh power of their distance, and the shares are then adjusted to meet Born and Huang's conditions of rotational invariance and zero stress. That leaves the modes at the superlattice's own wavevectors as they were calculated.", "The zone's boundary is listed only where a wave doubles the cell. The softest mode there has 71% of its kinetic energy on Ag and 17% on Se. Ag moves furthest.", "The dispersion's lines are in the reciprocal axes of the conventional cell, and run from Γ up to the wave that doubles the primitive cell. A point with * is interpolated, which is least sure for the lowest branches, and can make a real mode imaginary, or an imaginary one real. At ζ = 0 the longitudinal modes have their shift for that direction."]}, "run_times": {"this_property": ["r²SCAN+rVV10 single point, 114 runs: from 13 s (8 atoms, 288 k-points) to 40 s (16 atoms, 144 k-points) on 16 vCPUs (AMD EPYC), summing to 51 min.", "r²SCAN DFPT permittivity and Born charges with their ground state (8 atoms, 192 k-points, further k-points of its own for the field's response): 54 s on 16 vCPUs (AMD EPYC).", "phonopy, phonon spectrum and thermal properties from given force constants (8 atoms): 3 s on 4 vCPUs (AMD EPYC).", "phonopy, phonon spectrum and thermal properties from given force constants (8 atoms): 15 s on 1 vCPU (Intel Xeon).", "phonopy, phonon density of states from given force constants (8 atoms): 6 s on 1 vCPU (Intel Xeon).", "phonopy, phonon dispersion from given force constants (8 atoms): 1 s on 1 vCPU (Intel Xeon).", "Together these used 14 vCPU-hours."]}}